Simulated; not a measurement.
{"material": "K on InP(110)", "family": "semiconductors under one contact", "design": {"semiconductor": "InP", "face": "(110)", "contact": "K"}, "name": "K on InP(110)", "semiconductor": "InP", "semiconductor_face": "(110)", "contact": "K", "contact_structure": "bcc", "contact_space_group": "Im-3m", "spin": "none, so any magnetic order is left out", "terminating_element": null, "segregated_element": null, "method": "Periodic cells of alternating semiconductor and contact, each with two interfaces and its own orientation of the contact, which takes the strain. The learned potential PET-MAD chose each cell's endings and arrangement. Our DFT code then relaxed all but the semiconductor's middle in r²SCAN (PAW, 480 eV). A barrier joins r²SCAN's Fermi level to the bulk's HSE06 band edges through the electrostatic potential in that middle, with spin–orbit coupling in the valence edge. It and the interface energy are means of the cell's two interfaces. The interface energy is against the bulk semiconductor and the strained contact, whose strain energy is the learned potential's, at the chemical potentials given, which are in the middle of any range that is left free, and against the pure element for any added atoms. That with no reservoir has each cell at the potentials that favour it least, of those that the two crystals allow. A relaxation has settled once its forces are under 0.12 eV/Å and the next step promises under 0.03 eV, or once they are under 0.35 eV/Å and two steps have gained under 0.03 eV.", "check_against_measurements": {"summary": "The calculated electron barriers were compared with 84 published values, for cleanly laid metals and a few silicides on 16 semiconductors, and their difference between two semiconductors under one contact was 0.42 eV off (root mean square), or 0.38 eV without two partly finished cases. Diamond, SiC, GaN and ZnO were then set aside, as their barriers had been 0.6 to 1.2 eV off in separate checks of changing the contact, and on the other eleven it was 0.30 eV off, against 0.58 eV for predicting none, with barriers that were 0.16 eV too low on average, and nearly 0.4 eV on ZnS, ZnTe and CdTe. The difference between two contacts on one III–V crystal was worse than predicting none, and so was that between two nitrides or other such compounds on Si or Ge. On Ge, counting a later comparison, six of the seven contacts that were calculated under 0.35 eV measure 0.49 to 0.60. The ordered alloys, InAs, GaSb, AlSb, AlP, BP, BAs, BeTe, CdSe, the polar faces of CdS, compound contacts on any of these but Si and Ge, hole barriers, interface energies and the effect of changing the face are unchecked.", "properties": {"electron barrier": {"bar": "missed, with an error in a change of 0.42 eV, against a bar of 0.40 and 1.50 for predicting no change, once two partly finished cases are counted", "least_change_taken_as_resolved": "0.45 eV"}}, "failed": {"a barrier's change between two contacts on one III–V crystal": "an error in a change of 0.22 eV, against a bar of 0.40 and 0.17 for predicting no change", "a barrier's change between two nitrides or other such compounds on Si or Ge": "an error in a change of 0.36 eV, against a bar of 0.40 and 0.26 for predicting no change"}}, "notes": ["every interface is clean and at 0 K; the search lets the outer 3 to 4 Å of each crystal mix, which for a reactive metal can take up most or all of the contact, as that may be only 11 Å thick", "the search is short and can miss the lowest arrangement, and the barriers have no image lowering or band bending", "the k-mesh is shifted to leave out the zone's centre, so states at a band's very edge aren't sampled; a negative barrier means that the Fermi level lies in the band, and its size is rough", "VASP supplied the band edges' small steps from the k-mesh to the true extrema, and the spin–orbit shift"], "caution": "Some of these results are doubtful; see the notes after them.", "electron_barrier_eV": 0.22, "hole_barrier_eV": 1.12, "hse06_band_gap_eV": 1.34, "interface_energy_J_per_m2": -0.09, "interface_energy_with_no_reservoir_J_per_m2": 0.02, "values_are": "means over the cells", "cells_without_a_result": 0, "barrier_standard_error_eV": 0.22, "barrier_standard_error_is": "from the difference between a cell's two interfaces", "chemical_potentials_against_the_elements_eV": {"In": -0.38, "P": -0.38, "K": 0.0}, "cells": [{"contact_face": "(110)", "contact_strains_percent": [-4.3, -4.3], "area_angstrom2": 73.9, "formula": "In36K17P39", "electron_barrier_eV": 0.12, "hole_barrier_eV": 1.21, "interface_energy_J_per_m2": -0.07, "rough_electron_barriers_at_the_semiconductors_upper_and_lower_faces_from_the_field_in_its_middle_eV": [-0.29, 0.54], "k_mesh": [4, 4, 1], "largest_force_eV_per_angstrom": 0.102, "relaxation_settled": true, "thickest_mixed_layer_angstrom": 3.9, "contact_atoms": 17, "contact_atoms_over_3.6_angstrom_from_the_semiconductors": 2, "structure_from_the_learned_potential": {"lattice_angstrom": [[4.174, 5.904, 0.0], [-8.349, 5.904, 0.0], [0.99, -4.78, 38.638]], "species": ["P", "P", "K", "In", "K", "K", "K", "In", "P", "P", "P", "In", "In", "In", "P", "P", "P", "In", "In", "P", "P", "P", "In", "In", "In", "In", "In", "In", "P", "P", "P", "In", "In", "In", "P", "P", "P", "In", "In", "In", "P", "P", "P", "In", "In", "In", "P", "P", "P", "In", "In", "In", "P", "P", "P", "In", "In", "In", "P", "P", "P", "P", "In", "In", "In", "P", "P", "In", "P", "In", "P", "P", "In", "In", "K", "P", "K", "P", "K", "K", "K", "In", "P", "P", "K", "K", "K", "K", "K", "K", "K", "K"], "cartesian_positions_angstrom": [[2.272, 3.908, -15.89], [3.61, 5.697, -15.616], [-5.86, 6.663, -14.805], [1.032, 6.04, -14.755], [-0.281, 2.729, -13.963], [-4.103, 3.311, -13.149], [-4.43, 9.681, -13.03], [0.094, 5.73, -11.813], [-2.076, 7.442, -11.742], [-6.279, 7.503, -11.633], [-2.105, 1.622, -11.53], [-4.153, 6.328, -10.98], [-0.036, 0.492, -10.86], [-2.047, 8.769, -9.505], [-0.004, 4.532, -9.465], [-4.173, 4.407, -9.392], [-4.134, 10.297, -9.374], [2.035, 3.036, -9.39], [-2.03, 2.988, -9.375], [-2.084, 7.394, -7.347], [-6.257, 7.404, -7.342], [2.097, 7.394, -7.311], [0.007, 5.913, -7.305], [-4.177, 5.919, -7.262], [-4.165, 11.824, -7.25], [-2.087, 8.855, -5.218], [-6.262, 8.855, -5.218], [-2.087, 2.952, -5.218], [-4.174, 4.428, -5.218], [-4.174, 10.331, -5.218], [0.0, 4.428, -5.218], [-4.174, 5.904, -3.131], [-4.174, 11.807, -3.131], [0.0, 5.904, -3.131], [-2.087, 7.38, -3.131], [-6.262, 7.38, -3.131], [2.087, 7.38, -3.131], [-2.087, 8.855, -1.044], [-6.262, 8.855, -1.044], [-2.087, 2.952, -1.044], [-4.174, 4.428, -1.044], [-4.174, 10.331, -1.044], [0.0, 4.428, -1.044], [-4.174, 5.904, 1.044], [-8.349, 5.904, 1.044], [0.0, 5.904, 1.044], [-2.087, 7.38, 1.044], [-6.262, 7.38, 1.044], [2.087, 7.38, 1.044], [-2.087, 8.855, 3.131], [-6.262, 8.855, 3.131], [-2.087, 2.952, 3.131], [-4.174, 4.428, 3.131], [-4.174, 10.331, 3.131], [0.0, 4.428, 3.131], [-4.174, 5.904, 5.218], [-8.349, 5.904, 5.218], [0.0, 5.904, 5.218], [-2.087, 7.38, 5.218], [-6.262, 7.38, 5.218], [2.087, 7.38, 5.218], [-4.221, 4.331, 7.174], [-2.253, 8.908, 7.199], [-2.096, 2.941, 7.353], [-6.212, 8.781, 7.364], [0.038, 4.399, 7.382], [-4.251, 10.441, 7.423], [-0.03, 6.328, 9.032], [-2.286, 7.403, 9.257], [-4.378, 5.722, 9.262], [-6.189, 7.468, 9.534], [-1.92, 1.561, 9.688], [-8.048, 5.798, 9.717], [-1.293, 9.337, 10.734], [1.904, 4.185, 11.156], [0.691, 7.202, 11.388], [-1.966, 4.467, 11.584], [-3.313, 10.406, 12.03], [-4.439, 7.17, 12.375], [-0.779, 1.245, 13.139], [-0.709, 8.741, 13.923], [0.362, 4.798, 14.353], [-1.955, 5.975, 14.632], [-2.011, 3.772, 15.033], [0.018, 2.819, 17.404], [0.289, 7.19, 17.053], [-3.913, 5.595, 17.038], [-4.399, 9.956, 15.652], [-2.28, 4.53, 21.232], [-2.279, 8.943, 20.532], [-5.87, 7.236, 20.547], [2.424, 5.791, 20.921]]}, "structure_relaxed_in_r2scan": {"lattice_angstrom": [[4.174, 5.904, 0.0], [-8.349, 5.904, 0.0], [0.712, -4.728, 38.551]], "species": ["P", "P", "K", "In", "K", "K", "K", "In", "P", "P", "P", "In", "In", "In", "P", "P", "P", "In", "In", "P", "P", "P", "In", "In", "In", "In", "In", "In", "P", "P", "P", "In", "In", "In", "P", "P", "P", "In", "In", "In", "P", "P", "P", "In", "In", "In", "P", "P", "P", "In", "In", "In", "P", "P", "P", "In", "In", "In", "P", "P", "P", "P", "In", "In", "In", "P", "P", "In", "P", "In", "P", "P", "In", "In", "K", "P", "K", "P", "K", "K", "K", "In", "P", "P", "K", "K", "K", "K", "K", "K", "K", "K"], "cartesian_positions_angstrom": [[2.368, 3.834, -15.866], [3.592, 5.705, -15.541], [-5.844, 6.618, -14.657], [0.899, 5.841, -14.837], [-0.232, 2.67, -13.8], [-4.178, 2.996, -13.474], [-4.401, 9.652, -12.904], [0.025, 5.882, -11.726], [-2.106, 7.484, -11.699], [-6.286, 7.496, -11.583], [-2.127, 1.636, -11.517], [-4.151, 5.95, -11.543], [-0.046, 0.517, -10.818], [-2.015, 8.765, -9.503], [-0.02, 4.519, -9.469], [-4.197, 4.472, -9.414], [-4.142, 10.287, -9.358], [2.037, 3.015, -9.413], [-2.106, 3.029, -9.381], [-2.092, 7.4, -7.32], [-6.264, 7.411, -7.324], [2.09, 7.404, -7.306], [-0.002, 5.92, -7.331], [-4.179, 5.919, -7.315], [-4.173, 11.827, -7.268], [-2.087, 8.855, -5.218], [-6.262, 8.855, -5.218], [-2.087, 2.952, -5.218], [-4.174, 4.428, -5.218], [-4.174, 10.331, -5.218], [0.0, 4.428, -5.218], [-4.174, 5.904, -3.131], [-4.174, 11.807, -3.131], [0.0, 5.904, -3.131], [-2.087, 7.38, -3.131], [-6.262, 7.38, -3.131], [2.087, 7.38, -3.131], [-2.087, 8.855, -1.044], [-6.262, 8.855, -1.044], [-2.087, 2.952, -1.044], [-4.174, 4.428, -1.044], [-4.174, 10.331, -1.044], [0.0, 4.428, -1.044], [-4.174, 5.904, 1.044], [-8.349, 5.904, 1.044], [0.0, 5.904, 1.044], [-2.087, 7.38, 1.044], [-6.262, 7.38, 1.044], [2.087, 7.38, 1.044], [-2.087, 8.855, 3.131], [-6.262, 8.855, 3.131], [-2.087, 2.952, 3.131], [-4.174, 4.428, 3.131], [-4.174, 10.331, 3.131], [0.0, 4.428, 3.131], [-4.174, 5.904, 5.218], [-8.349, 5.904, 5.218], [0.0, 5.904, 5.218], [-2.087, 7.38, 5.218], [-6.262, 7.38, 5.218], [2.087, 7.38, 5.218], [-4.209, 4.317, 7.161], [-2.254, 8.91, 7.199], [-2.094, 2.902, 7.377], [-6.192, 8.781, 7.363], [0.044, 4.399, 7.37], [-4.238, 10.462, 7.428], [-0.033, 6.305, 9.038], [-2.276, 7.416, 9.266], [-4.339, 5.722, 9.244], [-6.15, 7.476, 9.533], [-1.87, 1.633, 9.747], [-8.035, 5.832, 9.728], [-1.299, 9.349, 10.746], [1.885, 4.182, 11.133], [0.692, 7.186, 11.348], [-1.941, 4.442, 11.64], [-3.335, 10.421, 12.025], [-4.459, 7.18, 12.366], [-0.845, 1.204, 13.25], [-0.715, 8.75, 13.964], [0.382, 4.799, 14.434], [-1.955, 5.991, 14.531], [-2.015, 3.767, 15.016], [-0.051, 2.842, 17.467], [0.268, 7.185, 17.12], [-3.731, 5.587, 17.08], [-4.388, 9.905, 15.556], [-2.376, 4.553, 21.426], [-2.358, 8.923, 20.542], [-5.88, 7.202, 20.425], [2.644, 5.849, 21.316]]}}, {"contact_face": "(110)", "contact_strains_percent": [4.5, -6.5], "area_angstrom2": 98.6, "formula": "In54K21P57", "electron_barrier_eV": 0.31, "hole_barrier_eV": 1.03, "interface_energy_J_per_m2": -0.1, "rough_electron_barriers_at_the_semiconductors_upper_and_lower_faces_from_the_field_in_its_middle_eV": [0.47, 0.15], "k_mesh": [4, 2, 1], "largest_force_eV_per_angstrom": 0.045, "relaxation_settled": true, "thickest_mixed_layer_angstrom": 2.8, "contact_atoms": 21, "contact_atoms_over_3.6_angstrom_from_the_semiconductors": 4, "structure_from_the_learned_potential": {"lattice_angstrom": [[4.174, 5.904, 0.0], [-12.523, 5.904, 0.0], [1.336, -1.289, 41.146]], "species": ["P", "P", "P", "K", "K", "K", "K", "P", "K", "P", "In", "In", "In", "In", "P", "P", "P", "P", "In", "In", "In", "P", "In", "P", "In", "In", "In", "P", "P", "In", "P", "In", "P", "P", "P", "In", "In", "In", "In", "In", "In", "P", "P", "P", "P", "In", "In", "In", "In", "P", "P", "P", "P", "In", "In", "In", "In", "P", "P", "P", "P", "In", "In", "In", "In", "P", "P", "P", "P", "In", "In", "In", "In", "P", "P", "P", "P", "In", "In", "In", "In", "P", "P", "P", "P", "In", "P", "P", "P", "P", "In", "In", "In", "P", "In", "In", "In", "P", "In", "P", "P", "In", "P", "P", "In", "P", "In", "P", "In", "In", "In", "In", "P", "P", "P", "K", "K", "K", "P", "K", "K", "K", "K", "K", "K", "K", "K", "K", "K", "K", "K", "K"], "cartesian_positions_angstrom": [[0.986, 3.104, -16.789], [-7.904, 9.488, -15.656], [2.438, 4.166, -15.489], [-3.341, 7.252, -15.018], [-6.755, 6.563, -14.777], [-10.642, 6.797, -14.673], [0.886, 7.161, -14.396], [-4.353, 4.529, -13.95], [-1.098, 3.784, -13.89], [-8.659, 4.398, -13.695], [-7.04, 9.579, -13.14], [-6.372, 3.499, -12.91], [2.238, 3.99, -12.854], [-4.216, 5.91, -11.671], [-6.371, 7.464, -11.639], [-1.968, 7.231, -11.615], [-1.924, 1.672, -11.587], [-10.462, 7.521, -11.552], [-8.449, 5.936, -11.498], [-8.345, 11.815, -11.367], [0.399, 5.818, -11.386], [-4.194, 4.46, -9.517], [-2.057, 3.004, -9.448], [-8.345, 4.382, -9.462], [-2.06, 8.79, -9.44], [-6.275, 8.813, -9.415], [2.101, 2.958, -9.326], [-8.32, 10.34, -9.301], [0.033, 4.47, -9.28], [-4.186, 5.868, -7.343], [-2.08, 1.54, -7.332], [-8.332, 5.856, -7.332], [-2.103, 7.374, -7.324], [-6.258, 7.355, -7.323], [-10.407, 7.348, -7.29], [-0.009, 0.038, -7.258], [0.023, 5.964, -7.241], [-6.262, 8.855, -5.218], [-6.262, 2.952, -5.218], [-10.436, 8.855, -5.218], [-2.087, 2.952, -5.218], [-8.349, 4.428, -5.218], [-4.174, 4.428, -5.218], [-8.349, 10.331, -5.218], [0.0, 4.428, -5.218], [-8.349, 5.904, -3.131], [-4.174, 5.904, -3.131], [-12.524, 5.904, -3.131], [0.0, 5.904, -3.131], [-6.262, 7.38, -3.131], [-2.087, 7.38, -3.131], [-10.436, 7.38, -3.131], [-2.087, 1.476, -3.131], [-6.262, 8.855, -1.044], [-6.262, 2.952, -1.044], [-10.436, 8.855, -1.044], [-2.087, 2.952, -1.044], [-8.349, 4.428, -1.044], [-4.174, 4.428, -1.044], [-8.349, 10.331, -1.044], [0.0, 4.428, -1.044], [-8.349, 5.904, 1.044], [-4.174, 5.904, 1.044], [-12.524, 5.904, 1.044], [0.0, 5.904, 1.044], [-6.262, 7.38, 1.044], [-2.087, 7.38, 1.044], [-10.436, 7.38, 1.044], [-2.087, 1.476, 1.044], [-6.262, 8.855, 3.131], [-6.262, 2.952, 3.131], [-10.436, 8.855, 3.131], [-2.087, 2.952, 3.131], [-8.349, 4.428, 3.131], [-4.174, 4.428, 3.131], [-8.349, 10.331, 3.131], [0.0, 4.428, 3.131], [-8.349, 5.904, 5.218], [-4.174, 5.904, 5.218], [-12.524, 5.904, 5.218], [0.0, 5.904, 5.218], [-6.262, 7.38, 5.218], [-2.087, 7.38, 5.218], [-10.436, 7.38, 5.218], [-2.087, 1.476, 5.218], [-2.097, 3.005, 7.261], [-8.365, 4.392, 7.293], [-8.332, 10.293, 7.283], [-4.193, 4.455, 7.294], [0.01, 4.45, 7.324], [-10.445, 8.852, 7.315], [-2.076, 8.845, 7.331], [-6.268, 8.796, 7.359], [-2.05, 1.493, 9.281], [4.17, 5.897, 9.328], [-8.368, 5.854, 9.365], [-0.009, 5.964, 9.402], [-2.117, 7.412, 9.439], [-4.148, 5.855, 9.438], [-10.437, 7.384, 9.423], [-6.286, 7.346, 9.493], [-2.046, 2.908, 11.409], [-8.392, 4.295, 11.489], [-4.068, 4.419, 11.478], [2.003, 3.068, 11.45], [-8.428, 10.451, 11.513], [-6.09, 2.918, 11.585], [-0.003, 4.608, 11.602], [-6.392, 8.795, 11.636], [-8.625, 6.347, 12.918], [-0.634, 0.771, 13.009], [0.499, 6.591, 13.316], [-10.738, 7.496, 13.662], [-6.599, 7.414, 13.884], [-1.654, 7.721, 13.898], [-4.136, 5.388, 14.28], [-4.142, 9.19, 14.676], [-8.464, 9.78, 14.644], [2.161, 6.256, 15.275], [-0.275, 3.608, 14.972], [-9.134, 6.884, 16.5], [-0.214, 7.853, 16.605], [-10.484, 7.612, 20.751], [2.81, 5.765, 18.41], [-2.02, 5.27, 19.99], [-6.254, 4.161, 19.811], [-6.044, 8.79, 19.167], [0.864, 4.355, 23.128], [-3.424, 2.82, 23.745], [-3.837, 8.417, 23.785], [-7.527, 6.696, 22.966], [-7.543, 10.814, 23.551]]}, "structure_relaxed_in_r2scan": {"lattice_angstrom": [[4.174, 5.904, 0.0], [-12.523, 5.904, 0.0], [1.312, -1.332, 41.225]], "species": ["P", "P", "P", "K", "K", "K", "K", "P", "K", "P", "In", "In", "In", "In", "P", "P", "P", "P", "In", "In", "In", "P", "In", "P", "In", "In", "In", "P", "P", "In", "P", "In", "P", "P", "P", "In", "In", "In", "In", "In", "In", "P", "P", "P", "P", "In", "In", "In", "In", "P", "P", "P", "P", "In", "In", "In", "In", "P", "P", "P", "P", "In", "In", "In", "In", "P", "P", "P", "P", "In", "In", "In", "In", "P", "P", "P", "P", "In", "In", "In", "In", "P", "P", "P", "P", "In", "P", "P", "P", "P", "In", "In", "In", "P", "In", "In", "In", "P", "In", "P", "P", "In", "P", "P", "In", "P", "In", "P", "In", "In", "In", "In", "P", "P", "P", "K", "K", "K", "P", "K", "K", "K", "K", "K", "K", "K", "K", "K", "K", "K", "K", "K"], "cartesian_positions_angstrom": [[1.003, 3.111, -16.744], [-7.945, 9.449, -15.568], [2.412, 4.208, -15.441], [-3.286, 7.244, -15.086], [-6.733, 6.551, -14.831], [-10.597, 6.801, -14.666], [0.811, 7.166, -14.433], [-4.352, 4.55, -13.936], [-1.135, 3.739, -13.982], [-8.63, 4.412, -13.682], [-6.974, 9.602, -13.128], [-6.365, 3.5, -12.918], [2.106, 3.981, -12.841], [-4.223, 5.912, -11.682], [-6.366, 7.47, -11.625], [-1.984, 7.247, -11.595], [-1.938, 1.626, -11.619], [-10.468, 7.521, -11.546], [-8.438, 5.95, -11.506], [-8.347, 11.756, -11.441], [0.327, 5.822, -11.385], [-4.181, 4.449, -9.526], [-2.05, 2.967, -9.479], [-8.356, 4.393, -9.46], [-2.066, 8.804, -9.437], [-6.287, 8.809, -9.408], [2.093, 2.95, -9.32], [-8.336, 10.332, -9.308], [0.022, 4.456, -9.276], [-4.178, 5.862, -7.352], [-2.083, 1.533, -7.336], [-8.336, 5.858, -7.332], [-2.1, 7.38, -7.324], [-6.256, 7.352, -7.315], [-10.416, 7.345, -7.282], [-0.016, 0.026, -7.269], [0.021, 5.955, -7.247], [-6.262, 8.855, -5.218], [-6.262, 2.952, -5.218], [-10.436, 8.855, -5.218], [-2.087, 2.952, -5.218], [-8.349, 4.428, -5.218], [-4.174, 4.428, -5.218], [-8.349, 10.331, -5.218], [0.0, 4.428, -5.218], [-8.349, 5.904, -3.131], [-4.174, 5.904, -3.131], [-12.524, 5.904, -3.131], [0.0, 5.904, -3.131], [-6.262, 7.38, -3.131], [-2.087, 7.38, -3.131], [-10.436, 7.38, -3.131], [-2.087, 1.476, -3.131], [-6.262, 8.855, -1.044], [-6.262, 2.952, -1.044], [-10.436, 8.855, -1.044], [-2.087, 2.952, -1.044], [-8.349, 4.428, -1.044], [-4.174, 4.428, -1.044], [-8.349, 10.331, -1.044], [0.0, 4.428, -1.044], [-8.349, 5.904, 1.044], [-4.174, 5.904, 1.044], [-12.524, 5.904, 1.044], [0.0, 5.904, 1.044], [-6.262, 7.38, 1.044], [-2.087, 7.38, 1.044], [-10.436, 7.38, 1.044], [-2.087, 1.476, 1.044], [-6.262, 8.855, 3.131], [-6.262, 2.952, 3.131], [-10.436, 8.855, 3.131], [-2.087, 2.952, 3.131], [-8.349, 4.428, 3.131], [-4.174, 4.428, 3.131], [-8.349, 10.331, 3.131], [0.0, 4.428, 3.131], [-8.349, 5.904, 5.218], [-4.174, 5.904, 5.218], [-12.524, 5.904, 5.218], [0.0, 5.904, 5.218], [-6.262, 7.38, 5.218], [-2.087, 7.38, 5.218], [-10.436, 7.38, 5.218], [-2.087, 1.476, 5.218], [-2.101, 3.007, 7.254], [-8.369, 4.398, 7.293], [-8.334, 10.293, 7.281], [-4.196, 4.46, 7.301], [0.009, 4.447, 7.316], [-10.445, 8.846, 7.323], [-2.078, 8.847, 7.331], [-6.269, 8.794, 7.359], [-2.056, 1.505, 9.267], [4.157, 5.896, 9.327], [-8.377, 5.86, 9.368], [0.0, 5.979, 9.38], [-2.118, 7.406, 9.431], [-4.144, 5.836, 9.471], [-10.449, 7.39, 9.438], [-6.283, 7.337, 9.484], [-2.04, 2.886, 11.435], [-8.39, 4.295, 11.483], [-4.059, 4.42, 11.531], [2.016, 3.075, 11.481], [-8.426, 10.465, 11.519], [-6.092, 2.924, 11.575], [-0.002, 4.61, 11.574], [-6.396, 8.79, 11.621], [-8.634, 6.352, 12.901], [-0.652, 0.795, 12.993], [0.361, 6.502, 13.351], [-10.74, 7.495, 13.677], [-6.615, 7.432, 13.846], [-1.702, 7.746, 13.886], [-4.184, 5.404, 14.362], [-4.191, 9.187, 14.707], [-8.426, 9.822, 14.679], [2.109, 6.251, 15.196], [-0.256, 3.53, 15.116], [-9.014, 6.87, 16.493], [-0.27, 7.85, 16.616], [-10.528, 7.501, 20.761], [2.716, 5.849, 18.315], [-2.037, 5.314, 20.033], [-6.19, 4.2, 19.875], [-5.998, 8.856, 19.251], [0.924, 4.327, 23.102], [-3.376, 2.785, 23.751], [-3.92, 8.41, 23.88], [-7.529, 6.706, 23.016], [-7.52, 10.784, 23.714]]}}], "notes_on_the_results": {"notes": ["in cell 1 the two interfaces together are rich in the semiconductor's anions, as the search could choose among a face's endings and add atoms; a real contact with fewer to draw on could have another barrier", "at electron barriers under 0.09 eV the Fermi level is inside r²SCAN's own conduction band, whose electrons may hold the barrier up", "in all of its cells the two crystals have mixed, so the interface isn't abrupt: the barrier there is that of the mixed layer found, and not of the contact's own crystal and face, and the interface energy includes the heat of that reaction, as far as this thin cell and short search let it go", "the search could add or remove atoms at the chemical potentials given, as if from a reservoir, and the interface energy includes what that gained; had the two crystals been their only source, with pure elements left over, the same cells would give 0.02 J/m², or less if those elements reacted in turn", "in cell 2 the thin contact has sheared, changed its structure or lost its order, as most atoms in its middle have left its crystal's sites, and the interface energy includes what that gained"]}, "run_times": ["structure search with the learned potential PET-MAD, 2 runs (92 to 132 atoms): 515 to 631 s each on 16 vCPUs (AMD EPYC).", "r²SCAN relaxation in our DFT code, 2 runs (92 to 132 atoms): 93 to 228 s each on 16 vCPUs (AMD EPYC).", "r²SCAN single point in our DFT code (92 atoms): 276 s on 16 vCPUs (AMD EPYC).", "r²SCAN single point in our DFT code (132 atoms): 116 s on 16 vCPUs (AMD EPYC)."]}